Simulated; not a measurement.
{"formula": "Ge2SiS4", "space_group": "P2_1/c", "property": "point defect", "of": {"defect": "F on S's site", "site": ["S", "4e", 0.2487, 0.5411, 0.4064]}, "method": {"name": "HSE06 supercell at one k-point, with the atoms held where r²SCAN+rVV10 left them after a search in PBEsol, and corrected for its size", "program": "VASP 6.6.1, with our DFT code for the band gap and the permittivities, and pydefect 0.10.1 for the correction"}, "notes": ["Charges from +1 to −1 were calculated, in a supercell of 56 atoms whose images lie 10.9 Å apart. There, at one mean-value k-point, away from Γ, VASP relaxed 13 defect structures with PBEsol, and then, with r²SCAN+rVV10, the best at each charge that the defect held. A relaxation stops, often at its first step in the second functional, once it is predicted to gain under 4 meV more in the first or 8 meV in the second, and that gain is counted. One that runs out of steps may have up to 50 meV left. The size correction (after Kumagai and Oba) uses a static permittivity of 11.1 to 12.5 by axis. Of three sites it is on the one that is lowest at a charge of +1, by 0.14 and 0.30 eV in PBEsol. Its other charges were started only there, and on another site its levels may differ. Of the four sites that S has, only three were calculated.", "Only the nearest neighbours are listed, so longer bonds may be left out.", "The remaining notes are on the crystal's structure and ground state.", "The gap in r²SCAN+rVV10 is typically 20 to 30% too narrow, by our tests."], "caution": "Some of these results are doubtful; see the notes after them.", "values": {"host_band_gap_eV": 3.04, "stable_charges": [1, -1], "further_charges_may_be_stable": true, "transition_levels": [{"charges": "+1/-1", "above_valence_band_eV": 2.06, "below_conduction_band_eV": 0.98}]}, "structure": {"cell": {"a": 8.015, "b": 8.38, "c": 10.923, "beta": 117.37}, "sites": [["Ge", "4e", 0.0347, 0.1679, 0.2803], ["Ge", "4e", 0.4754, 0.747, 0.9026], ["Si", "4e", 0.1997, 0.7179, 0.5298], ["S", "4e", 0.0659, 0.1902, 0.6043], ["S", "4e", 0.1939, 0.6237, 0.7101], ["S", "4e", 0.2487, 0.5411, 0.4064], ["S", "4e", 0.4319, 0.6296, 0.0857]], "relaxed_in": "r²SCAN+rVV10", "starting_structure": "a guess, made by putting other elements into another crystal's structure, and relaxing or resizing it with learned potentials"}, "ground_state": {"method": "r²SCAN+rVV10", "program": "our DFT code", "energy_above_hull_meV_per_atom": 56, "magnetic_order": "none"}, "notes_on_the_results": {"notes": ["VASP then ran HSE06 on four of the defect's structures and on the perfect cell, with the atoms held. Those are the states that were stable in r²SCAN or might become so, and the hybrid hasn't tested any other charge. The valence-band top is the perfect cell's highest level, moved by r²SCAN's step from its k-point to the true top, and the gap of 3.0 eV is HSE06's by our DFT code.", "As the Fermi level rises through the gap, the defect's charge goes from +1 to −1. (+1/−1) lies 2.06 eV above the valence-band top and 0.98 eV below the conduction-band bottom. It takes more than one electron at once, but there the charge 0 lies 0.03 eV higher, so near that a negative U isn't shown.", "Counting from the valence-band top, the study from r²SCAN+rVV10's energies, in the same gap, has (+1/−1) at 2.00 eV.", "At a charge of +1, it has 1 Si at 1.62 Å, where S had 1 Si at 2.16 Å and 2 Ge at 2.49 to 2.56 Å (of which 2 Ge are now 3.39 Å away), and lies 0.4 Å off the site, and 2 Ge atoms have moved 0.9 Å away from the defect's site. At a charge of −1, it has 1 Si at 1.64 Å, where S had 1 Si at 2.16 Å and 2 Ge at 2.49 to 2.56 Å (of which 2 Ge are now 3.01 to 3.11 Å away), and lies 1.2 Å off the site, and one Ge atom has moved 0.8 Å towards the defect's site.", "HSE06 often makes so wide a gap too narrow, by a few tenths of an eV or, in the widest, by over 2 eV, so levels may lie further from one edge or both than is given, and one just inside the true gap may be missed."], "on_the_method": {"known_error": "Twenty donors' levels were 0.13 eV from measured ones on average, but the eight deeper than 0.1 eV were 0.3 off and the worst 1.2."}}, "run_times": {"this_property": ["Our DFT code, r²SCAN single point (28 atoms, 16 k-points): 12 s on 4 vCPUs (AMD EPYC).", "Our DFT code, r²SCAN single point (28 atoms, 60 k-points): 12 s on 16 vCPUs (AMD EPYC).", "Our DFT code, r²SCAN single point with band energies, 3 runs (28 atoms, 16 k-points): from 14 s (bands at 34 k-points) to 20 s (bands at 50 k-points) on 16 vCPUs (AMD EPYC), summing to 51 s.", "Our DFT code, HSE06 single point with band energies (28 atoms, 20 k-points, bands at 3 k-points): 3.9 min on 32 vCPUs (AMD EPYC).", "Our DFT code, r²SCAN single point with band energies (28 atoms, 30 k-points, bands at 4 k-points): 8 s on 16 vCPUs (AMD EPYC).", "Our DFT code, r²SCAN DFPT Γ-point phonons, permittivity and Born charges with their ground state (28 atoms, 24 k-points, further k-points of its own for the field's response): 1.9 min on 16 vCPUs (AMD EPYC).", "pydefect, finite-size charge corrections, 20 runs: 2 s each on 4 vCPUs, summing to 40 s.", "Its runs, timed or not, include those on the perfect crystal, and the semilocal search for the defect's structures."]}}